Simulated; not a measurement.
{"formula": "Sr2UVS6", "space_group": "P-1", "property": "magnetic ground state among collinear orders", "method": {"name": "r²SCAN", "program": "dft", "known_error": "On compounds of Ce, Yb and the actinides in our tests, it told rightly whether a magnet has a net moment or is an antiferromagnet in 29 of 41, and gave moments to 30 of 43 that have no magnetic order. Its competing phases and elements may have used any of our builds. Put on one zero, their energies agreed within 0.13 meV per atom in nine of ten, but about one magnetic run in fifty ended in another state."}, "notes": ["The moments are spins alone, and a site's is that within a sphere whose radius is about 0.4 of its atom's shortest bond.", "A label such as S2 counts that element's sites, in the structure's order.", "The values with spin–orbit coupling rest on a further run, with no atom moved and the spins started along c. All the others leave it out. A small change in an actinide's spin doesn't show that the coupling matters little.", "A partly filled 5f shell has several states in r²SCAN, and a calculation can end in one that is up to 0.1 eV per atom above the lowest, with another gap and another ranking of the magnetic orders. An order of the 5f electrons can distort a crystal far more here than it really does: in our tests it strained a cubic one by 3.5%.", "The moments on uranium are the spins alone, without the orbital moment, which opposes the spin and is usually as large or larger. The real moments on uranium, and their order, may be quite different, or they may vanish.", "r²SCAN puts the filled 5f levels of uranium too high and the empty ones too low, so the real gap may be much wider than r²SCAN's."], "caution": "Some of these results are doubtful; see the notes after them.", "values": {"magnetic_order": "ferromagnetic", "kind_of_order_is_decided_in_this_method": true, "net_moment_μB_per_formula_unit": 3.0, "magnetisation_T": 0.15, "site_moments_μB": {"U": 1.26, "V": 1.61, "S2": -0.06, "S3": -0.05, "S1": -0.05}, "with_spin_orbit": {"sizes_of_spin_moments_μB": {"U": 1.16, "V": 1.62}, "net_spin_moment_μB_per_formula_unit": 2.93}, "without_it_on_the_same_k_points": {"sizes_of_spin_moments_μB": {"U": 1.26, "V": 1.61}, "net_spin_moment_μB_per_formula_unit": 3.0}}, "structure": {"cell": {"a": 6.865, "b": 6.893, "c": 6.897, "alpha": 90.74, "beta": 119.57, "gamma": 118.66}, "sites": [["Sr", "2i", 0.4949, 0.7286, 0.257], ["U", "1a", 0, 0, 0], ["V", "1g", 0, 0.5, 0.5], ["S", "2i", 0.0119, 0.321, 0.8055], ["S", "2i", 0.0749, 0.8327, 0.7217], ["S", "2i", 0.4843, 0.7059, 0.6932]], "relaxed_in": "r²SCAN", "starting_structure": "a calculated one from the Alexandria database"}, "ground_state": {"method": "r²SCAN", "program": "dft", "energy_above_hull_meV_per_atom": 43}, "notes_on_the_results": {"notes": ["By their coarse meshes of k-points, the list's energies can be several meV off.", "The crystal's relaxation began in space group R-3 with 10 atoms in the primitive cell, and didn't keep that symmetry.", "The pairs that S bridges at over 140° are U–S–V at 4.84 to 4.95 Å (149 to 161°).", "This is the lowest state found from 14 collinear starts. The list's distances and energies, per U or V atom, are from rougher runs with fewer k-points, on one structure from earlier in the search, far from the final one. With the two compared states relaxed and with the full k-points, the best other state lies 4.9 meV per U or V atom higher. The list leaves out further states, from +12.3 up.", "Parallel spins gain 6.9 meV per U or V atom by a distortion that changes the crystal's symmetry, to which an opposed order led, and the comparison allows for that. Much of that gain may come from another filling of the f orbitals, and not from the atoms' moves."]}}